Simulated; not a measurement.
{"formula": "CaZr4Ru5", "space_group": "P4/mmm", "property": "plasma frequency and Fermi velocity", "method": {"name": "r²SCAN", "program": "The DFT code and BoltzTraP2 26.3.1", "known_error": "In our tests on 28 metals, its plasma frequencies missed the measured ones by 13% in the median and were mostly too high, most of all in the magnets Fe and FeSn, at 1.7 and 2.6 times the measured."}, "notes": ["BoltzTraP2 interpolated the bands from 759 irreducible k-points. The sums over the Fermi surface are at 300 K, without spin–orbit coupling. The plasma frequency is Drude's, unscreened. All electrons are taken to have one mean free path λ, which isn't calculated. Correlations that make electrons heavier are left out."], "values": {"plasma_frequency_eV": 4.69, "rms_fermi_velocity_1e5_m_per_s": 6.86, "resistivity_times_mean_free_path_1e-16_ohm_m2": 15.8, "lowest_plasma_frequency_eV": 3.53, "highest_plasma_frequency_eV": 5.17, "resistivity_times_mean_free_path_along_best_axis_1e-16_ohm_m2": 13.3, "resistivity_times_mean_free_path_along_worst_axis_1e-16_ohm_m2": 25.4}, "structure": {"cell": {"a": 3.272, "c": 16.666}, "sites": [["Ca", "1a", 0, 0, 0], ["Zr", "2g", 0, 0, 0.204], ["Zr", "2g", 0, 0, 0.4016], ["Ru", "1d", 0.5, 0.5, 0.5], ["Ru", "2h", 0.5, 0.5, 0.1206], ["Ru", "2h", 0.5, 0.5, 0.3083]], "relaxed_in": "r²SCAN", "starting_structure": "a calculated one from the Alexandria database"}, "ground_state": {"method": "r²SCAN", "program": "dft", "energy_above_hull_meV_per_atom": 31, "magnetic_order": "none"}, "notes_on_the_results": {"notes": ["The plasma frequency is 5.17 eV in the ab plane and 3.53 along c, with a root mean square of 4.69. On their own k-mesh, these sums have 0.32 states per eV and atom at the Fermi level.", "The resistivity times λ is 13.3 × 10⁻¹⁶ Ω m² in the ab plane and 25.4 along c, with a harmonic mean of 15.8."]}, "run_times": {"this_property": ["r²SCAN single point with band energies (10 atoms, 288 k-points, bands at 56 k-points): 21 s on 4 vCPUs (AMD EPYC).", "r²SCAN single point with band energies, 6 runs (10 atoms, 288 k-points): from 9 s (bands at 128 k-points) to 19 s (bands at 320 k-points) on 16 vCPUs, summing to 98 s.", "BoltzTraP2, band interpolation and Boltzmann transport, 4 runs (10 atoms, 7 bands): from 5 s (128 irreducible k-points) to 9 s (759 irreducible k-points) on 4 vCPUs (AMD EPYC), summing to 30 s.", "Together these used 30 vCPU-minutes."]}}